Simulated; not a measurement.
{"formula": "CsNa2NpO5", "space_group": "Immm", "property": "spin–orbit splittings at the band edges", "method": {"name": "r²SCAN with spin–orbit coupling", "program": "dft", "known_error": "In our tests on 11 semiconductors with no atom heavier than tellurium, r²SCAN's split-off energies were typically 5% under the measured ones (in Carrier and Wei, arXiv:cond-mat/0403409), while its gaps are usually too narrow, and its spin splittings have had only one test against measurement (Sakano et al., arXiv:1205.3005)."}, "notes": ["The bands, and so the gap, were made self-consistent with spin–orbit coupling, with no atom moved.", "The crystal has an inversion, which with time reversal keeps every level twofold, so no band's spins are split.", "Coordinates of k are in the reciprocal axes of the conventional cell.", "The remaining notes are on the crystal's structure and ground state.", "Where empty 5f levels set the gap, that in r²SCAN can be far narrower than a hybrid functional's, and we haven't tested it against measurement.", "With spin–orbit coupling a gap in r²SCAN is usually too narrow, so it needn't be nearer the real one than the gap without."], "caution": "Some of these results are doubtful; see the notes after them.", "structure": {"cell": {"a": 4.429, "b": 6.319, "c": 10.522}, "sites": [["Cs", "2a", 0, 0, 0], ["Na", "4j", 0.5, 0, 0.2731], ["Np", "2c", 0.5, 0.5, 0], ["O", "2d", 0.5, 0, 0.5], ["O", "8l", 0, 0.2118, 0.3676]], "relaxed_in": "r²SCAN", "starting_structure": "a calculated one from the Alexandria database"}, "values": {"r²SCAN_gap_without_the_coupling_eV": 1.21, "r²SCAN_gap_with_the_coupling_eV": 0.87, "valence_top_at": "Γ", "conduction_bottom_at": "zone-boundary point k = (0.5, 0, 0.5)", "valence_spin_splitting_meV": 0, "valence_spin_splitting_coefficient_α_eV_Å": 0, "conduction_spin_splitting_meV": 0, "conduction_spin_splitting_coefficient_α_eV_Å": 0}, "ground_state": {"method": "r²SCAN", "program": "dft", "energy_above_hull_meV_per_atom": 30, "magnetic_order": "none"}, "notes_on_the_results": {"notes": ["Without the coupling, the valence edge at Γ has three levels within 570 meV. With it, the second pair of levels there lies 307 meV lower than the first, and the third 961 meV lower. The closest fit to one threefold level has a split-off energy of 704 meV. That doesn't count as a value, since levels so far apart may be unrelated, and fit by chance.", "Without the coupling, the conduction edge isn't a threefold level that lies clear of the other bands, so it gets no split-off energy."]}, "run_times": {"this_property": ["r²SCAN+SOC single point with band energies (9 atoms, 72 k-points, with a search for the band edges over many further k-points): 31 s on 16 vCPUs (AMD EPYC)."]}}